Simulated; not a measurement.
{"property": "adsorption energy", "adsorbate": "ZnEt2", "adsorbate_name": "diethylzinc", "adsorbate_formula": "C4H10Zn", "surface": "bare wurtzite ZnO(10-10)", "series": ["Adsorption of compounds of Zn on bare wurtzite ZnO(10-10), changing the ligands", "Adsorption of ZnEt2 on the bare nonpolar faces of hexagonal semiconductors, changing the compound", "Adsorption of ZnEt2 on bare oxides, changing the oxide", "Adsorption of ZnEt2 on wurtzite ZnO(10-10), changing how the surface is ended"], "definition": "The energy of the slab with one adsorbate, less those of the relaxed clean slab and the free adsorbate, so that a negative one means binding. It has no zero-point, thermal or spin–orbit term.", "method": "Plane-wave PAW DFT, with a dipole correction and Gaussian smearing of 0.01 eV, extrapolated to none. r²SCAN+rVV10 relaxed the slabs at a cutoff of 570 eV with the Γ point. rev-vdW-DF2, RPBE-D3, HSE06-D3 and ωB97M-V are self-consistent single points on those structures, at 510 eV (570 for ωB97M-V). D3 is the dftd3 library's, with zero damping for RPBE and Becke–Johnson damping for HSE06. The free adsorbate is in a box, at Γ, relaxed from a conformer that the learned potential OrbMol chose. The DFT code's cutoffs are the middle of a smooth edge, and its single points have its search for lower electronic states. The slab's runs have no spin, and that with the adsorbate was tested for a magnetic state.", "slab": "The slab was cut from the bulk crystal, with 4 bilayers, of which the lowest 2 are held. Its back is bare and relaxed. Its pattern was then repeated in a wider cell. Its cell has 88 Zn and 88 O, and one adsorbate on one side, which is 0.54 per nm².", "search": "The learned potential PET-MAD with D3 and another learned potential proposed poses from 240 starts and 48 further moves. DFT took a few steps in 12 trials, and went on to relax 6. The search was for the whole molecule, and didn't look for its reactions, whose products may lie much lower. Starts were put in contact, so a barrier may lie between the gas and a structure here.", "known_errors": "Against 25 measured energies of small molecules on bare MgO, TiO₂ and ZnO, r²SCAN+rVV10 passed our check. It missed them by 0.12 eV on average (20% of their mean), always binding too strongly, and changes between like cases by 0.08 eV (23%). The other methods' errors in the energies were 9% in rev-vdW-DF2, 17% in RPBE-D3, 24% in HSE06-D3 and 19% in ωB97M-V. None of those adsorbates had Zn, so this case counts as unchecked. In 76 adsorptions of molecules on silicon and, less often, its oxide and nitride, mostly weak ones, the mean differences from our values corrected to CCSD(T) were 8% (0.05 eV) for r²SCAN+rVV10, 10% for rev-vdW-DF2, 12% for ωB97M-V, 15% for RPBE-D3 and 17% for HSE06-D3. In 70 random cases, two searches that were at least as thorough as this one differed by over 0.05 eV in five (by up to 1.2 eV, or about 50%), and in a sixth only one of them found a minimum with the molecule whole. So a lower structure is missed in a few per cent or more. In 25 cases, 1.3 to 2 times the area moved the energy by 0.02 eV on average (1%), and 0.19 at most. In 27 cases on nine crystalline faces, a slab half as thick again moved it by 0.01 eV on average (1%) and 0.08 at most, but on rutile TiO₂(110) the thickness moved it by up to 0.3 eV (12%).", "adsorption_energy_eV": {"r²SCAN+rVV10": -1.78, "rev-vdW-DF2": -1.31, "RPBE-D3": -1.5, "HSE06-D3": -1.77, "ωB97M-V": -1.74}, "agreement": "The 5 functionals agree on the sign. They span 0.47 eV, or 26% of r²SCAN+rVV10's value.", "lower_product_from_another_start": {"about": "So in r²SCAN+rVV10 the whole adsorbate is at best metastable. The barrier to this wasn't calculated and may be high, and other products may lie lower.", "binding": "It is split into C2H5Zn (bonded to the surface's O) and C2H5 (bonded to the surface's Zn). Within the adsorbate 1 Zn–C bond opened.", "energy_from_the_same_zero_eV": {"r²SCAN+rVV10": -1.87, "rev-vdW-DF2": -1.47, "RPBE-D3": -1.75, "HSE06-D3": -1.77, "ωB97M-V": -1.8}}, "log10_of_the_desorption_rate_per_s": {"about": "Only an estimate, which takes the binding energy for the barrier. Its prefactor of 1e16 per second is assumed, and could be off by two or three powers of ten. Each 0.1 eV of error in the energy is about another, and r²SCAN+rVV10 mostly binds too strongly, so the true rate is probably higher, and may lie outside the range. A reaction may come first.", "150 °C": {"r²SCAN+rVV10": -5, "range_over_the_functionals": [-5, 0]}, "300 °C": {"r²SCAN+rVV10": 0, "range_over_the_functionals": [0, 4]}}, "in_r²SCAN+rVV10": {"geometry": {"about": "A bond here is a distance within 0.4 Å of the sum of two covalent radii, or 0.3 Å with H.", "binding": "Its Zn is bonded to 1 O and 1 Zn of the surface; 1 of its C is bonded to 1 Zn of the surface.", "bonds_to_the_surface": {"adsorbate Zn (which had bonds to 2 C) to surface O (which had bonds to 3 Zn)": {"ang": [1.96], "bond_index_ICOBI": [0.21]}, "adsorbate Zn (which had bonds to 2 C) to surface Zn (which had bonds to 3 O)": {"ang": [2.54], "bond_index_ICOBI": [0.04]}, "adsorbate C (which had bonds to 1 C, 2 H and 1 Zn) to surface Zn (which had bonds to 3 O)": {"ang": [2.12], "bond_index_ICOBI": [0.33]}}, "height_of_its_lowest_Zn_over_the_outermost_O_ang": 1.85, "its_most_changed_bonds_free_and_adsorbed_ang": {"Zn–C": [[1.93, 2.201], [1.93, 1.945]], "C–H": [[1.092, 1.103], [1.092, 1.1], [1.092, 1.099], [1.096, 1.101]]}, "angles_free_and_adsorbed_deg": {"at its bonded Zn": [[179.8], [132.6]]}, "largest_move_in_the_slab_but_for_H_ang": {"Zn": 0.47}, "shortest_distance_to_its_periodic_images_ang": 9.06}, "parts_of_the_energy_eV": {"straining_the_slab": 0.58, "straining_the_adsorbate": 1.29, "joining_the_two_in_those_shapes": -3.65}, "rVV10's_term_within_the_whole_eV": -0.47, "bader_charges_e": {"net_on_the_adsorbate's_atoms": 0.18, "at_its_closest_bonds_before_and_after": {"surface O (which had bonds to 3 Zn)": [-1.24, -1.3], "adsorbate Zn (which had bonds to 2 C)": [0.78, 0.96], "adsorbate C (which had bonds to 1 C, 2 H and 1 Zn)": [-0.31, -0.45], "surface Zn (which had bonds to 3 O)": [1.24, 1.19]}}, "dipole_of_the_free_adsorbate_debye": 0.04, "shift_of_the_vacuum_level_on_adsorption_eV": -0.33, "other_relaxed_structures": [{"binding": "Its Zn is bonded to 1 O of the surface; 1 of its C is bonded to 1 Zn of the surface.", "closest_bonds": ["adsorbate Zn (which had bonds to 2 C) to surface O (which had bonds to 3 Zn), 2.02 Å", "adsorbate C (which had bonds to 1 C, 2 H and 1 Zn) to surface Zn (which had bonds to 3 O), 2.23 Å"], "energy_from_the_same_zero_eV": -1.74}], "structure": {"about": "In Å, from the slab's nearest atom, with z along the outward normal.", "cell_ang": [[14.2, 0.0, 0.0], [-4.99, 12.984, 0.0], [0.0, 0.0, 33.0]], "adsorbate": ["Zn 0.01 0.32 1.93", "C -2.04 -1.64 2.49", "C -1.11 -0.66 3.20", "H -2.66 -2.24 3.16", "H -2.74 -1.10 1.83", "H -1.46 -2.36 1.88", "H -0.47 -1.20 3.90", "H -1.70 0.04 3.80", "C 0.55 3.21 2.45", "C 1.43 1.98 2.17", "H -0.52 2.97 2.53", "H 0.83 3.73 3.37", "H 0.67 3.96 1.65", "H 2.45 2.32 1.93", "H 1.60 1.43 3.11"], "nearest_atoms_of_the_slab": ["O 0.00 0.00 0.00", "Zn 1.46 1.39 0.14", "Zn -2.48 -2.31 -0.15", "Zn -0.85 3.56 -0.21", "O 3.77 3.51 0.08", "O 1.58 5.87 0.09", "O 0.81 2.92 -0.90", "O -2.99 -0.60 -0.89", "Zn 2.23 4.28 -0.77", "O -0.80 -2.95 -0.87", "O -2.18 2.31 0.12", "Zn -4.69 0.02 -0.28", "O -3.82 -3.57 0.08", "Zn -1.57 0.77 -0.83", "O 2.96 0.60 -0.85", "Zn 4.43 1.91 -0.74", "Zn -0.31 -4.69 -0.27", "Zn 0.66 -1.62 -0.80", "O -1.39 5.29 -0.86", "Zn 0.04 6.64 -0.73", "O -6.02 -1.21 0.08", "O 2.17 -2.37 0.11"]}}, "orbital_levels_from_the_vacuum_eV": {"about": "A thin slab's edges differ from a thick crystal's, and may be those of either face. An empty level within 1.2 eV of the vacuum is left out.", "r²SCAN+rVV10": {"clean_slab_over_the_whole_zone": {"highest_filled": -5.9, "lowest_empty": -4.64}, "free_adsorbate": {"highest_filled": -5.64}, "with_the_adsorbate_on_the_mesh": {"highest_filled": -5.59, "lowest_empty": -4.3, "shares_of_those_on_the_adsorbate": [0.0, 0.01]}}, "HSE06": {"clean_slab_over_the_whole_zone": {"highest_filled": -6.7, "lowest_empty": -4.16}, "free_adsorbate": {"highest_filled": -6.17}, "with_the_adsorbate_on_the_mesh": {"highest_filled": -6.44, "lowest_empty": -3.86, "shares_of_those_on_the_adsorbate": [0.0, 0.01]}}}, "runs_below": "They are those on the slab with its adsorbate, and any that ran out of memory. The references' had like inputs, and are left out with their warnings. The first steps were stopped after six on purpose, which the DFT code can call a failure.", "run_times": ["run in the DFT code that needed more memory: 34 s on 8 vCPUs (AMD EPYC).", "relaxations with a learned potential, and not DFT (191 atoms): 49 s on one shared H100.", "search for poses with the learned potential PET-MAD-S 1.6.0 and D3 (191 atoms): 1,740 s on 16 vCPUs (Intel Xeon).", "r²SCAN+rVV10 first steps from several poses in the DFT code, 4 runs (191 atoms): 389 to 848 s each on 8 vCPUs (AMD EPYC).", "r²SCAN+rVV10 relaxation, 6 runs (191 atoms): 232 to 862 s each on 8 vCPUs (AMD EPYC, Intel Xeon).", "r²SCAN+rVV10 single point, 3 runs (191 atoms): 145 to 405 s each on 16 vCPUs (AMD EPYC, Intel Xeon).", "rev-vdW-DF2 and RPBE single points, 2 runs (191 atoms): 78 to 97 s each on 8 vCPUs (AMD EPYC).", "HSE06 single point, 2 runs (191 atoms): 460 to 987 s each on 16 vCPUs (AMD EPYC, Intel Xeon).", "ωB97M-V single point, 2 runs (191 atoms): 1,762 to 2,370 s each on 16 vCPUs (AMD EPYC, Intel Xeon)."]}